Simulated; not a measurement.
{"material": "Fm-3m Ag(111) on P6₃/mmc Pt₂Si₃(0001)", "family": "joints between two conductors", "design": {"substrate": "Pt2Si3", "film": "Ag", "fit": 1}, "method": "One abrupt interface between two stoichiometric slabs in vacuum, at 0 K, with the film strained to the substrate. Each crystal was relaxed beforehand in r²SCAN+rVV10 in VASP. The learned potential PET-MAD ranked its faces and endings, and with D3 chose the arrangement, and but for a ferromagnet set the film's thinning and inner displacements and each slab's far face, which DFT holds as they are. r²SCAN+rVV10 in our DFT code (PAW, 480 eV, dipole correction) relaxed up to 6 Å on each side of the interface, and the same atoms of each slab alone, for up to three pairs of endings. The values are those of the pair with the highest work of separation less what its two cuts cost in the potential.", "check_against_measurements": {"summary": "The works were compared with published values for 30 pairs. The 6 pairs of solid elements, whose values rest on estimated surface energies, were 0.27 J/m² off (root mean square), but the 24 of a metal on a carbide, nitride or boride, mostly measured as liquid drops and then raised by 28% (the median by which the solid metals' calculated surface energies exceed their liquids' measured surface tensions), were 1.3 J/m² too high on average, and their differences hardly beat predicting none (1.15 against 1.26 J/m²). The work functions of 41 faces, nearly all of elements, were 0.31 eV off, and 0.11 eV too low on average. Works between other compounds, and the distance, are unchecked. About a fifth of the library was added after this comparison: most of its magnets, ordered alloys and semimetals, every crystal of over 24 atoms, and those with Pr, Nd or a noble gas.", "properties": {"work of separation": {"bar": "missed, with an error in a change of 1.18 J/m², against a bar of 0.45 and 1.44 for predicting no change", "least_change_taken_as_resolved": "1.45 J/m²"}, "contact potential": {"bar": "missed, with an error in a change of 0.41 eV, against a bar of 0.30 and 0.82 for predicting no change", "least_change_taken_as_resolved": "0.45 eV"}}}, "warnings": ["Nothing tests whether the two crystals would react, or whether this interface could be grown. Other faces, endings or oxygen contents can give very different values."], "caution": "Some of these results are doubtful; see the notes after them.", "substrate": {"formula": "Pt2Si3", "space_group": "P6_3/mmc", "lattice_lengths_A": [3.903, 3.903, 12.003], "face": "(0001)", "cells_in_the_ending": 1, "outer_planes_before_relaxing": "Pt, Si at 0.9 Å, Si at 2.4 Å", "bare_work_function_eV": 4.42}, "film": {"formula": "Ag", "space_group": "Fm-3m", "lattice_lengths_A": [4.083, 4.083, 4.083], "face": "(111)", "cells_in_the_ending": 1, "outer_planes_before_relaxing": "Ag, Ag at 2.4 Å", "bare_work_function_eV": 4.42}, "fit": "7 cells of Ag(111) on 4 of Pt₂Si₃(0001), with [12-3] along [11-20], in 52.8 Å² and 75 atoms; the film is strained by +2.2% and +2.2% in the plane and −1.5% along its normal", "values": {"work_of_separation_J_per_m2": 2.12, "shortest_distance_across_A": 2.61, "contact_potential_eV": 0.01}, "standard_errors": {}, "definitions": {"work_of_separation_J_per_m2": "The energy to part the interface into two relaxed slabs, with the film still strained.", "shortest_distance_across_A": "The shortest distance between an atom of the substrate and one of the film.", "contact_potential_eV": "The film's work function less the substrate's, on the bare faces that join."}, "search": ["the learned potential PET-MAD, with D3's dispersion, relaxed 48 placings of 3 pairs of endings, and has a work of separation of 2.25 J/m² for this one", "Pt₂Si₃ ends, before relaxing and in one cell of its face, in Pt, Si at 0.9 Å, Si at 2.4 Å"], "other_endings": ["in the same DFT with Pt₂Si₃ ending in Si, Pt at 0.9 Å, Si at 2.2 Å, which ranks 0.12 J/m² behind: contact potential +0.02 eV and work of separation 1.92 J/m²", "in the same DFT with Pt₂Si₃ ending in Si, Pt at 1.4 Å, Si at 2.2 Å, which ranks 0.17 J/m² behind: contact potential +0.26 eV and work of separation 1.92 J/m²"], "bonding": "shortest distance across 2.61 Å (Ag–Pt, the film's atom first); contacts within 1.17 times their covalent radii and 0.7 Å of both atoms' shortest: Ag–Pt 24.6 per nm² at 2.61–3.04 Å, Ag–Si 5.7 per nm² at 2.93–2.97 Å", "structure": {"cell_A": [[7.805, 0.0, 0.0], [-3.903, 6.759, 0.0], [0.0, 0.0, 34.56]], "symbols": "Si Pt Si Si Pt Si Pt Si Si Pt Si Pt Si Si Pt Si Pt Si Si Pt Si Pt Si Si Pt Si Pt Si Si Pt Si Pt Si Si Pt Si Pt Si Si Pt Ag Ag Ag Ag Ag Ag Ag Ag Ag Ag Ag Ag Ag Ag Ag Ag Ag Ag Ag Ag Ag Ag Ag Ag Ag Ag Ag Ag Ag Ag Ag Ag Ag Ag Ag", "substrate_atoms": 40, "positions_from_the_learned_potential_A": [[7.8, 0.01, 6.52], [-0.01, 2.26, 7.31], [1.95, 1.13, 8.26], [0.0, 2.25, 9.81], [1.95, 1.12, 10.66], [0.01, 0.01, 12.02], [1.97, 1.15, 13.38], [-0.0, 2.25, 14.21], [1.98, 1.16, 15.85], [-0.01, 2.25, 16.6], [5.85, 3.39, 6.52], [-1.96, 5.64, 7.31], [-0.01, 4.51, 8.26], [-1.95, 5.63, 9.81], [0.0, 4.5, 10.66], [-1.95, 3.38, 12.0], [-0.01, 4.5, 13.36], [-1.94, 5.66, 14.22], [-0.02, 4.49, 15.79], [-1.93, 5.66, 16.61], [3.9, 0.01, 6.52], [3.9, 2.26, 7.31], [5.85, 1.13, 8.26], [3.9, 2.25, 9.81], [5.86, 1.12, 10.66], [3.9, 0.0, 12.02], [5.86, 1.13, 13.36], [3.92, 2.27, 14.21], [5.85, 1.12, 15.81], [3.94, 2.3, 16.6], [1.94, 3.39, 6.52], [1.95, 5.64, 7.31], [3.9, 4.51, 8.26], [1.95, 5.63, 9.81], [3.9, 4.5, 10.66], [1.96, 3.39, 12.02], [3.92, 4.52, 13.36], [1.95, 5.63, 14.15], [3.94, 4.54, 15.8], [1.94, 5.6, 16.52], [0.32, 1.55, 28.04], [1.43, 2.83, 25.72], [-0.24, 3.16, 23.41], [0.29, 1.61, 21.0], [1.87, 2.89, 18.55], [-1.91, 3.48, 28.04], [-0.8, 4.76, 25.72], [-2.47, 5.09, 23.41], [-1.92, 3.48, 21.08], [-0.54, 4.36, 18.71], [5.34, 0.58, 28.04], [6.45, 1.87, 25.72], [4.78, 2.19, 23.41], [5.26, 0.62, 21.17], [6.0, 1.81, 18.72], [3.66, 5.41, 28.04], [-3.03, 6.69, 25.72], [7.01, 0.26, 23.41], [3.73, 5.44, 21.16], [0.61, 0.26, 18.63], [3.11, 2.51, 28.04], [4.22, 3.8, 25.72], [2.55, 4.12, 23.41], [3.15, 2.51, 20.98], [4.4, 4.17, 18.7], [-1.35, 6.38, 28.04], [3.66, 0.9, 25.72], [1.99, 1.23, 23.41], [-1.39, 6.33, 21.01], [3.49, 0.44, 18.59], [0.88, 4.45, 28.04], [1.99, 5.73, 25.72], [0.32, 6.06, 23.41], [0.87, 4.37, 21.17], [1.99, 5.73, 19.12]], "relaxed_positions_A": [[7.8, 0.01, 6.52], [-0.01, 2.26, 7.31], [1.95, 1.13, 8.26], [0.0, 2.25, 9.81], [1.95, 1.12, 10.66], [0.02, 0.01, 12.04], [1.98, 1.16, 13.39], [0.01, 2.24, 14.22], [1.99, 1.16, 15.87], [0.0, 2.24, 16.6], [5.85, 3.39, 6.52], [-1.96, 5.64, 7.31], [-0.01, 4.51, 8.26], [-1.95, 5.63, 9.81], [0.0, 4.5, 10.66], [-1.95, 3.37, 12.03], [-0.0, 4.49, 13.37], [-1.92, 5.66, 14.22], [-0.02, 4.48, 15.82], [-1.92, 5.67, 16.6], [3.9, 0.01, 6.52], [3.9, 2.26, 7.31], [5.85, 1.13, 8.26], [3.9, 2.25, 9.81], [5.86, 1.12, 10.66], [3.91, -0.0, 12.04], [5.87, 1.12, 13.38], [3.94, 2.27, 14.22], [5.85, 1.11, 15.84], [3.94, 2.29, 16.6], [1.94, 3.39, 6.52], [1.95, 5.64, 7.31], [3.9, 4.51, 8.26], [1.95, 5.63, 9.81], [3.9, 4.5, 10.66], [1.97, 3.39, 12.04], [3.94, 4.53, 13.37], [1.96, 5.62, 14.15], [3.95, 4.54, 15.83], [1.94, 5.59, 16.51], [0.32, 1.54, 28.04], [1.43, 2.83, 25.72], [-0.24, 3.16, 23.4], [0.29, 1.6, 21.0], [1.87, 2.9, 18.57], [-1.91, 3.48, 28.04], [-0.8, 4.76, 25.72], [-2.47, 5.09, 23.4], [-1.92, 3.48, 21.08], [-0.54, 4.37, 18.7], [5.33, 0.58, 28.04], [6.45, 1.86, 25.72], [4.77, 2.19, 23.4], [5.26, 0.61, 21.17], [6.0, 1.81, 18.72], [3.66, 5.41, 28.04], [-3.03, 6.69, 25.72], [7.0, 0.26, 23.4], [3.73, 5.44, 21.16], [0.61, 0.25, 18.63], [3.1, 2.51, 28.04], [4.22, 3.79, 25.72], [2.54, 4.12, 23.4], [3.15, 2.5, 20.98], [4.4, 4.17, 18.7], [-1.36, 6.37, 28.04], [3.66, 0.9, 25.72], [1.99, 1.22, 23.4], [-1.39, 6.32, 21.01], [3.49, 0.45, 18.61], [0.87, 4.44, 28.04], [1.99, 5.73, 25.72], [0.31, 6.05, 23.4], [0.88, 4.36, 21.16], [1.99, 5.73, 19.12]], "largest_force_eV_per_A": 0.022}, "notes_on_the_results": {"known_limit": "Where a line on other endings gives only their values, their warnings weren't printed. Such an ending may have a field, charge in its bands, next to no gap or rearranged atoms, as about half of those in a test of junctions did. "}, "run_times": ["structure search with the learned potential PET-MAD and D3 (75 atoms): 179 s on 16 vCPUs (AMD EPYC).", "r²SCAN+rVV10 relaxation of a slab in our DFT code, 7 runs (35 to 75 atoms): 37 to 298 s each on 16 vCPUs (AMD EPYC, Intel Xeon).", "r²SCAN+rVV10 single point of a slab in our DFT code, 7 runs (35 to 75 atoms): 23 to 170 s each on 16 vCPUs (AMD EPYC, Intel Xeon)."]}